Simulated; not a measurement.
{"material": "amorphous Si₀.₉Dy₀.₁O₁.₉₅ on monolayer WS₂", "family": "amorphous insulators on monolayer channels", "design": {"channel": "WS2", "host": "Si", "guest": "Dy", "share": 0.1, "nitrogen": 0}, "what": "one periodic stack of amorphous Si₀.₉Dy₀.₁O₁.₉₅ and monolayer WS₂, with two interfaces", "formula": "Dy4W12H8O86S24Si38", "method": "A stack is periodic, with one perfect trigonal prismatic sheet of 12 formula units between the two faces of a film of the insulator. The film was melted and quenched alone by the learned potential PET-MAD, with every mass set to 25 u, and four hydrogens on each face, which extra anions balance (two H₂O in an oxide). Restraints kept it within 21 Å, the anions apart, and each hydrogen on an anion near its face. That potential, with D3's dispersion, laid the sheet on the film and set the stack's height. Then r²SCAN+rVV10 relaxed its atoms for up to about eight steps at Γ, and r²SCAN at one other k-point lined up the sheet and the film's middle by the potentials at their atoms. The insulator's edges are medians over 6 cells of the glass alone, which PET-MAD quenched and r²SCAN relaxed. They are from PBE0 with 1/ε∞ of exact exchange, in one snapshot of PET-MAD's zero-point and 300 K vibrations. The sheet is cut from the 2H crystal, as r²SCAN+rVV10 relaxes that. Its edges are the free sheet's in HSE06, each moved as spin–orbit coupling moves r²SCAN's. The code is our DFT code, but for the crystal, the spin–orbit shifts and the glass's ε∞, which are VASP's.", "check_against_measurements": {"summary": "This method failed its check, against 20 barriers for holes by photoemission on MoS₂ and WS₂ of one or more layers. A change of insulator was 1.31 eV off (root mean square), where 0.5 was allowed and predicting no change gives 1.28. The values were 1.0 eV off, and the worst, one each of TiO₂ and ZnO, 2.5 eV. Three changes of channel on silica were 0.95 eV off, against 0.57. Six conduction edges by internal photoemission were from 0.4 eV too low to 1.4 eV too high. These figures are from before hydrogen was tethered to the anions in the melt. The channel's gap, which the barrier for electrons subtracts, is unchecked, as are the density, the permittivity and the bonds.", "properties": {}}, "known_limit": "Where our DFT code holds a lanthanide's 4f shell in the core, it uses pslibrary's PAW files with an added f projector. That projector was set by agreement with VASP, so a repeat in VASP isn't wholly independent.", "caveats": ["The barriers rest on the dipoles of the film's faces, which the potential and the assumed amount of hydrogen set, and the standard errors leave that out. The potential feels no long-range field, and nothing keeps a film unpolarised. So a stack's barriers are for the film's middle, between faces whose own can differ by 2 eV. An insulator that is grown on a sheet may meet it quite differently, and its screening of the sheet's gap isn't included.", "A stack has a gap if r²SCAN gives it over 0.3 eV at its one k-point. The others are averaged in, and the mean is unsound if they are the majority.", "The learned potential treated Dy as Y. DFT has Dy with its 4f shell in the core, so the edges leave out any 4f levels.", "By our own rule, a cell is partly crystallised if its cations' strongest Bragg peak is over half a perfect crystal's. Glassy ones have 0.15 to 0.4 of it, and some lie between.", "The hybrid's gaps of these glasses can miss those of real films by about 2 eV either way. Silica's is 9.9 eV against a measured 8.9 (Afanas'ev and Stesmans, 2000).", "The quick quench leaves defects in some films, such as molecules of water, or silicon with under four anions."], "against_photoemission": "This very pair wasn't compared. In the check's SiO₂ on monolayer WS₂, the barrier for holes is 0.97 eV above one group's measured value. In the check's SiO₂ on multilayer WS₂, the insulator's conduction edge over the channel's valence edge is 0.59 eV above one group's measured value, and the barrier for holes is 0.85 eV above one group's measured value. This design may miss by another amount.", "this_stack": {"electron_barrier_ev": 1.656, "hole_barrier_ev": 5.123, "r2scan_gap_at_one_k_point_ev": 2.47}, "mean_of_all_stacks": {"electron_barrier_ev": 2.61, "hole_barrier_ev": 4.168, "percent_with_a_gap": 100.0}, "partly_crystallised": false, "strongest_bragg_peak_of_the_cations": 0.229, "closest_pair_across_without_hydrogen": {"atoms": "S–O", "angstrom": 3.02}, "hydrogens_on_no_anion": 0, "oxygens_with_two_or_more_hydrogens": 0, "silicons_with_under_four_anions": 0, "quench_ps": 14.1, "structure_from_learned_potential": {"lattice_angstrom": [[10.97, 0.0, 0.0], [-5.485, 9.5, 0.0], [0.0, 0.0, 27.922]], "sites_fractional": [["W", 0.1581, 0.6747, 0.0609], ["S", 0.8248, 0.3406, 0.005], ["S", 0.8245, 0.3417, 0.117], ["W", 0.324, 0.0073, 0.0611], ["S", 0.9919, 0.6752, 0.0049], ["S", 0.9913, 0.6749, 0.1169], ["W", 0.1579, 0.1747, 0.0613], ["S", 0.8251, 0.8417, 0.005], ["S", 0.8243, 0.8406, 0.117], ["W", 0.3247, 0.509, 0.0611], ["S", 0.9913, 0.1747, 0.0057], ["S", 0.9917, 0.1754, 0.1172], ["W", 0.4913, 0.8416, 0.0606], ["S", 0.158, 0.5075, 0.0051], ["S", 0.158, 0.5085, 0.1171], ["W", 0.4914, 0.3416, 0.0616], ["S", 0.1586, 0.0092, 0.0051], ["S", 0.1586, 0.0088, 0.1171], ["W", 0.6583, 0.6751, 0.0609], ["S", 0.3248, 0.3421, 0.0058], ["S", 0.325, 0.3428, 0.117], ["W", 0.8247, 0.0077, 0.0612], ["S", 0.4914, 0.6744, 0.0048], ["S", 0.4917, 0.6758, 0.1164], ["W", 0.6586, 0.1745, 0.061], ["S", 0.3246, 0.8418, 0.0048], ["S", 0.3249, 0.8414, 0.1169], ["W", 0.8253, 0.508, 0.0607], ["S", 0.4913, 0.175, 0.0062], ["S", 0.4914, 0.1738, 0.1167], ["W", 0.9918, 0.8417, 0.061], ["S", 0.6572, 0.5073, 0.0051], ["S", 0.6592, 0.5087, 0.1164], ["W", 0.9912, 0.3415, 0.0611], ["S", 0.659, 0.0087, 0.0049], ["S", 0.6575, 0.0078, 0.1169], ["Si", 0.2264, 0.137, 0.5264], ["Si", 0.9414, 0.6909, 0.4309], ["O", 0.5845, 0.99, 0.6028], ["O", 0.7024, 0.773, 0.3403], ["O", 0.7372, 0.0115, 0.3697], ["O", 0.3943, 0.9424, 0.2447], ["O", 0.1471, 0.0266, 0.5698], ["O", 0.5215, 0.9138, 0.6911], ["Si", 0.6508, 0.0982, 0.8681], ["Si", 0.8614, 0.5373, 0.2861], ["O", 0.7587, 0.9883, 0.5444], ["O", 0.4442, 0.4293, 0.2825], ["O", 0.9799, 0.9571, 0.3255], ["Si", 0.9986, 0.4677, 0.5487], ["O", 0.0951, 0.7992, 0.4504], ["O", 0.031, 0.0974, 0.7572], ["O", 0.8062, 0.8979, 0.8043], ["Si", 0.442, 0.1156, 0.773], ["O", 0.0197, 0.3193, 0.7239], ["O", 0.2142, 0.7035, 0.384], ["O", 0.7688, 0.2346, 0.8409], ["O", 0.7806, 0.0468, 0.7301], ["O", 0.044, 0.1614, 0.6239], ["O", 0.2903, 0.5041, 0.8629], ["O", 0.022, 0.41, 0.8897], ["O", 0.31, 0.8456, 0.6279], ["O", 0.6526, 0.1949, 0.3868], ["O", 0.5603, 0.5769, 0.2066], ["O", 0.3702, 0.9176, 0.4385], ["Si", 0.4635, 0.9583, 0.6448], ["O", 0.9965, 0.2104, 0.3233], ["O", 0.0982, 0.4442, 0.3753], ["O", 0.9947, 0.6043, 0.5323], ["O", 0.0767, 0.2996, 0.8161], ["Si", 0.3896, 0.3208, 0.3262], ["O", 0.9497, 0.5569, 0.4109], ["O", 0.3969, 0.186, 0.7317], ["Si", 0.5523, 0.4482, 0.2387], ["O", 0.2965, 0.7351, 0.839], ["Si", 0.2406, 0.9045, 0.4737], ["O", 0.6076, 0.1394, 0.2937], ["Si", 0.869, 0.9765, 0.7529], ["O", 0.4908, 0.8004, 0.3868], ["Si", 0.3742, 0.6406, 0.8292], ["O", 0.3157, 0.9498, 0.7817], ["O", 0.3384, 0.4982, 0.5479], ["Si", 0.8339, 0.8095, 0.661], ["O", 0.2526, 0.1306, 0.6538], ["O", 0.3688, 0.2236, 0.9093], ["O", 0.5107, 0.9946, 0.8377], ["O", 0.9421, 0.5352, 0.2361], ["O", 0.2265, 0.0441, 0.4819], ["O", 0.285, 0.5202, 0.6802], ["Dy", 0.128, 0.7591, 0.5847], ["Si", 0.2279, 0.4034, 0.5072], ["O", 0.8333, 0.6668, 0.4739], ["O", 0.6979, 0.4665, 0.2556], ["Si", 0.5767, 0.5263, 0.6647], ["O", 0.5193, 0.5508, 0.7151], ["O", 0.3034, 0.4322, 0.4565], ["O", 0.0195, 0.5956, 0.3177], ["Si", 0.6398, 0.2583, 0.3345], ["O", 0.2796, 0.8569, 0.5237], ["O", 0.8546, 0.8569, 0.7156], ["O", 0.5236, 0.3605, 0.6596], ["Si", 0.4975, 0.604, 0.5661], ["Si", 0.4267, 0.1372, 0.8788], ["O", 0.499, 0.2687, 0.3387], ["Si", 0.6147, 0.9926, 0.738], ["Si", 0.6731, 0.5644, 0.4868], ["O", 0.3597, 0.6035, 0.7732], ["O", 0.9011, 0.7651, 0.3895], ["O", 0.5606, 0.8789, 0.2974], ["O", 0.0984, 0.1825, 0.3937], ["O", 0.5829, 0.1169, 0.753], ["Si", 0.5033, 0.2678, 0.4972], ["O", 0.5378, 0.7181, 0.8479], ["Si", 0.1062, 0.0587, 0.6243], ["Si", 0.8611, 0.7929, 0.3368], ["O", 0.4361, 0.282, 0.4461], ["O", 0.7421, 0.8642, 0.631], ["O", 0.5748, 0.5526, 0.4413], ["O", 0.7835, 0.4005, 0.3257], ["O", 0.51, 0.5622, 0.6191], ["O", 0.6226, 0.6193, 0.5322], ["O", 0.8583, 0.6865, 0.2981], ["O", 0.4721, 0.3042, 0.2062], ["Si", 0.3416, 0.8976, 0.8334], ["O", 0.5687, 0.1509, 0.9056], ["O", 0.2346, 0.1847, 0.3153], ["O", 0.8641, 0.3107, 0.5497], ["O", 0.46, 0.1993, 0.8237], ["O", 0.5225, 0.137, 0.5059], ["Si", 0.1349, 0.3664, 0.868], ["Si", 0.6585, 0.8702, 0.8277], ["O", 0.1428, 0.2268, 0.516], ["Si", 0.4859, 0.9757, 0.2931], ["Si", 0.3641, 0.8388, 0.3865], ["O", 0.9944, 0.8849, 0.6366], ["O", 0.4811, 0.1115, 0.6528], ["O", 0.3894, 0.9422, 0.3416], ["Si", 0.0626, 0.5712, 0.369], ["O", 0.7048, 0.9834, 0.8729], ["O", 0.0947, 0.428, 0.5084], ["O", 0.3836, 0.4071, 0.3725], ["Dy", 0.0899, 0.3699, 0.6533], ["Si", 0.6674, 0.9045, 0.59], ["O", 0.1357, 0.2567, 0.9059], ["O", 0.5255, 0.7654, 0.5661], ["O", 0.7483, 0.6375, 0.6595], ["Si", 0.3557, 0.5071, 0.7283], ["Si", 0.4242, 0.4161, 0.4276], ["O", 0.0786, 0.5191, 0.6007], ["Si", 0.0264, 0.2784, 0.3775], ["Si", 0.096, 0.2683, 0.7608], ["Dy", 0.8945, 0.1773, 0.5044], ["O", 0.3865, 0.2593, 0.5372], ["Si", 0.6225, 0.8596, 0.348], ["Si", 0.4125, 0.199, 0.6743], ["O", 0.2644, 0.3447, 0.7482], ["O", 0.6506, 0.4128, 0.5026], ["O", 0.9014, 0.234, 0.4184], ["Dy", 0.5203, 0.9517, 0.5128], ["Si", 0.0777, 0.121, 0.3369], ["O", 0.5749, 0.8768, 0.7796], ["O", 0.297, 0.9713, 0.876], ["O", 0.6913, 0.0534, 0.4605], ["Si", 0.7337, 0.1197, 0.4077], ["H", 0.2936, 0.8949, 0.2481], ["H", 0.5373, 0.6385, 0.2239], ["H", 0.8761, 0.5035, 0.21], ["H", 0.5071, 0.2406, 0.2115], ["H", 0.2109, 0.2344, 0.9046], ["H", 0.0483, 0.5071, 0.8856], ["H", 0.8592, 0.2966, 0.856], ["H", 0.433, 0.2985, 0.93]]}, "structure_after_r2scan": {"lattice_angstrom": [[10.97, 0.0, 0.0], [-5.485, 9.5, 0.0], [0.0, 0.0, 27.922]], "sites_fractional": [["W", 0.1179, 0.6426, 0.0588], ["S", 0.7851, 0.3083, 0.0024], ["S", 0.7848, 0.31, 0.1149], ["W", 0.2836, 0.9749, 0.0592], ["S", 0.952, 0.6431, 0.0022], ["S", 0.9506, 0.6422, 0.1147], ["W", 0.1178, 0.1426, 0.0591], ["S", 0.7849, 0.8097, 0.0022], ["S", 0.7842, 0.8087, 0.1148], ["W", 0.2848, 0.4766, 0.059], ["S", 0.9517, 0.1426, 0.0026], ["S", 0.951, 0.1423, 0.1152], ["W", 0.4513, 0.8093, 0.0587], ["S", 0.1182, 0.4764, 0.0026], ["S", 0.1179, 0.4761, 0.1152], ["W", 0.4513, 0.3091, 0.0592], ["S", 0.1184, 0.9767, 0.0027], ["S", 0.117, 0.9753, 0.1153], ["W", 0.6181, 0.6428, 0.0583], ["S", 0.2844, 0.3099, 0.0035], ["S", 0.285, 0.3098, 0.1154], ["W", 0.7848, 0.9759, 0.0587], ["S", 0.4508, 0.6427, 0.0024], ["S", 0.4522, 0.6432, 0.1148], ["W", 0.6184, 0.1422, 0.0589], ["S", 0.2844, 0.8093, 0.0026], ["S", 0.2844, 0.8084, 0.1153], ["W", 0.7849, 0.4757, 0.0581], ["S", 0.4504, 0.1409, 0.0037], ["S", 0.4512, 0.1417, 0.115], ["W", 0.9511, 0.8094, 0.0586], ["S", 0.6172, 0.4751, 0.002], ["S", 0.6196, 0.477, 0.1139], ["W", 0.9516, 0.3091, 0.0589], ["S", 0.6181, 0.976, 0.0025], ["S", 0.6182, 0.9756, 0.115], ["Si", 0.2387, 0.147, 0.5267], ["Si", 0.9496, 0.6956, 0.4335], ["O", 0.595, 0.0018, 0.6037], ["O", 0.7106, 0.7786, 0.3408], ["O", 0.7449, 0.016, 0.3713], ["O", 0.4056, 0.9534, 0.2454], ["O", 0.1599, 0.0359, 0.57], ["O", 0.5276, 0.9209, 0.6914], ["Si", 0.6666, 0.1127, 0.867], ["Si", 0.8677, 0.5383, 0.2901], ["O", 0.7675, 0.9956, 0.546], ["O", 0.4539, 0.4316, 0.283], ["O", 0.9902, 0.9577, 0.3302], ["Si", 0.0086, 0.4779, 0.5461], ["O", 0.1045, 0.8176, 0.4478], ["O", 0.0407, 0.1134, 0.7565], ["O", 0.8178, 0.9109, 0.8044], ["Si", 0.4531, 0.1262, 0.7733], ["O", 0.0281, 0.3299, 0.7179], ["O", 0.225, 0.7041, 0.3887], ["O", 0.7825, 0.2423, 0.8366], ["O", 0.7889, 0.0554, 0.7292], ["O", 0.0575, 0.1757, 0.6206], ["O", 0.2992, 0.5153, 0.8637], ["O", 0.0252, 0.4135, 0.8852], ["O", 0.3206, 0.8533, 0.626], ["O", 0.6558, 0.1953, 0.3895], ["O", 0.5899, 0.5921, 0.2105], ["O", 0.381, 0.9259, 0.4392], ["Si", 0.4716, 0.9669, 0.645], ["O", 0.0032, 0.2102, 0.3254], ["O", 0.1043, 0.4457, 0.3771], ["O", 0.0089, 0.6161, 0.5291], ["O", 0.09, 0.3286, 0.8105], ["Si", 0.3979, 0.3256, 0.3272], ["O", 0.9631, 0.5608, 0.4177], ["O", 0.4042, 0.1942, 0.7321], ["Si", 0.5664, 0.4541, 0.24], ["O", 0.3117, 0.7503, 0.8397], ["Si", 0.2498, 0.9139, 0.473], ["O", 0.6131, 0.1438, 0.2963], ["Si", 0.8796, 0.9894, 0.7531], ["O", 0.5002, 0.8049, 0.3882], ["Si", 0.3847, 0.6522, 0.8303], ["O", 0.3272, 0.9618, 0.7832], ["O", 0.3433, 0.505, 0.5504], ["Si", 0.845, 0.8213, 0.662], ["O", 0.2627, 0.1457, 0.6539], ["O", 0.396, 0.2551, 0.9064], ["O", 0.5256, 0.007, 0.8373], ["O", 0.9535, 0.532, 0.2425], ["O", 0.2402, 0.0557, 0.4822], ["O", 0.3018, 0.5463, 0.6793], ["Dy", 0.1367, 0.7673, 0.584], ["Si", 0.2391, 0.4122, 0.5077], ["O", 0.8455, 0.681, 0.4771], ["O", 0.7045, 0.4595, 0.2602], ["Si", 0.59, 0.5369, 0.6653], ["O", 0.5313, 0.5658, 0.7144], ["O", 0.3216, 0.4462, 0.4583], ["O", 0.0246, 0.605, 0.324], ["Si", 0.6456, 0.2618, 0.3374], ["O", 0.2862, 0.8646, 0.5232], ["O", 0.8681, 0.869, 0.7165], ["O", 0.5371, 0.3708, 0.6615], ["Si", 0.5044, 0.6133, 0.5667], ["Si", 0.4471, 0.1587, 0.879], ["O", 0.506, 0.2739, 0.3423], ["Si", 0.6233, 0.001, 0.7379], ["Si", 0.6831, 0.5767, 0.487], ["O", 0.3703, 0.6132, 0.7741], ["O", 0.8956, 0.7516, 0.3903], ["O", 0.568, 0.8839, 0.2987], ["O", 0.1073, 0.187, 0.3961], ["O", 0.5919, 0.1259, 0.7519], ["Si", 0.5159, 0.2799, 0.4989], ["O", 0.5493, 0.7293, 0.8481], ["Si", 0.1175, 0.0713, 0.6238], ["Si", 0.8669, 0.7928, 0.3381], ["O", 0.4487, 0.2922, 0.4476], ["O", 0.75, 0.8736, 0.6329], ["O", 0.5911, 0.5613, 0.4392], ["O", 0.7924, 0.4037, 0.331], ["O", 0.524, 0.5669, 0.6182], ["O", 0.6243, 0.6328, 0.5295], ["O", 0.8629, 0.6886, 0.2982], ["O", 0.4843, 0.3176, 0.2049], ["Si", 0.356, 0.9128, 0.8352], ["O", 0.5897, 0.1706, 0.9043], ["O", 0.2425, 0.1885, 0.3174], ["O", 0.8736, 0.3214, 0.5473], ["O", 0.4767, 0.2141, 0.8229], ["O", 0.5345, 0.1487, 0.5079], ["Si", 0.1431, 0.3767, 0.8645], ["Si", 0.6698, 0.882, 0.8282], ["O", 0.1546, 0.2357, 0.5158], ["Si", 0.4925, 0.98, 0.2942], ["Si", 0.373, 0.8424, 0.3879], ["O", 0.0043, 0.8992, 0.6368], ["O", 0.4855, 0.1185, 0.6526], ["O", 0.3939, 0.9421, 0.3426], ["Si", 0.0711, 0.575, 0.3737], ["O", 0.7179, 0.9962, 0.873], ["O", 0.1059, 0.4362, 0.5076], ["O", 0.3905, 0.4131, 0.3733], ["Dy", 0.1124, 0.389, 0.6498], ["Si", 0.6758, 0.914, 0.5917], ["O", 0.1419, 0.2544, 0.8966], ["O", 0.5315, 0.7741, 0.5691], ["O", 0.7614, 0.6493, 0.66], ["Si", 0.3681, 0.5249, 0.7274], ["Si", 0.4376, 0.4256, 0.4277], ["O", 0.0877, 0.5318, 0.5984], ["Si", 0.0327, 0.28, 0.3792], ["Si", 0.1046, 0.2844, 0.7569], ["Dy", 0.9043, 0.1822, 0.5053], ["O", 0.3975, 0.2699, 0.5387], ["Si", 0.6308, 0.8647, 0.349], ["Si", 0.4217, 0.2093, 0.675], ["O", 0.2723, 0.3582, 0.7425], ["O", 0.661, 0.4268, 0.505], ["O", 0.9077, 0.2361, 0.42], ["Dy", 0.5275, 0.9607, 0.5146], ["Si", 0.0864, 0.1231, 0.3395], ["O", 0.586, 0.8863, 0.7796], ["O", 0.3174, 0.992, 0.8775], ["O", 0.6986, 0.0568, 0.4627], ["Si", 0.7395, 0.1221, 0.4097], ["H", 0.3182, 0.8677, 0.2402], ["H", 0.5814, 0.6626, 0.2281], ["H", 0.8926, 0.4965, 0.2151], ["H", 0.5136, 0.2485, 0.2066], ["H", 0.2277, 0.2493, 0.8989], ["H", 0.0417, 0.4608, 0.9157], ["H", 0.8664, 0.3185, 0.8516], ["H", 0.4498, 0.3142, 0.9327]]}, "definitions": "The barrier for holes is the channel's valence edge less the insulator's, and that for electrons is the insulator's conduction edge less the channel's. By our own rule, the glass's valence edge passes over one filled level for every 20 anions, which in oxides usually puts it 0.2 to 0.7 eV under the highest, and with nitrogen can put it further. Its conduction edge passes over up to as many empty levels that are spread over fewer than ten atoms.", "run_times": ["r²SCAN and HSE06 on the channel in our DFT code, 2 runs (3 to 12 atoms): 22 to 28 s each on 16 vCPUs (AMD EPYC, Intel Xeon).", "melt, quench and vibrations of the glass with PET-MAD, 6 runs (115 atoms): 2,038 to 2,723 s each on 4 vCPUs (AMD EPYC).", "r²SCAN relaxation of the glass in our DFT code, 6 runs (115 atoms): 139 to 423 s each on 16 vCPUs (AMD EPYC, Intel Xeon).", "levels of the glass in our DFT code, once with HSE06 and twice with dielectric-dependent PBE0, 6 runs (115 atoms): 228 to 382 s each on 16 vCPUs (AMD EPYC, Intel Xeon).", "melt and quench of the film with PET-MAD, 16 runs (136 atoms): 993 to 2,637 s each on 4 vCPUs (AMD EPYC, Intel Xeon).", "relaxation of the sheet on the film with PET-MAD and D3, 16 runs (172 atoms): 380 to 764 s each on 4 vCPUs (AMD EPYC, Intel Xeon).", "r²SCAN+rVV10 relaxation of the stack in our DFT code, 16 runs (172 atoms): 60 to 128 s each on 16 vCPUs (AMD EPYC, Intel Xeon)."]}